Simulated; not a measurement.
{"formula": "LaSbTe", "space_group": "P4/nmm", "property": "relaxed structure and formation energy", "method": {"name": "r²SCAN+rVV10", "program": "dft", "known_error": "On compounds with a large volume per atom in our tests, it missed measured formation enthalpies by 0.06 eV per atom and volumes by 1.7% on average. Its competing phases and elements may have used any of our builds. Put on one zero, their energies agreed within 0.13 meV per atom in nine of ten, but about one magnetic run in fifty ended in another state."}, "notes": ["A learned potential took the relaxation's first steps, and DFT finished it. No distortion of lower symmetry was looked for, except any that an order of spins or orbitals brings, so the crystal may be unstable against one.", "The values with spin–orbit coupling rest on a further run, with no atom moved. All the others leave it out.", "The hull is built from a list of measured and predicted phases of these elements, in the same method. Most of those were relaxed by a learned potential and then loosely by DFT, which in a few left the potential's cell as it was.", "The states at the Fermi level are averaged over about 0.1 eV.", "The formation energy is relative to double hcp La, rhombohedral Sb and trigonal Te."], "values": {"formation_energy_eV_per_atom": -1.492, "energy_above_hull_meV_per_atom": 0, "cohesive_energy_eV_per_atom": 4.67, "band_gap_eV": 0.0, "states_at_fermi_level_per_eV_per_atom": 0.23, "unenhanced_sommerfeld_coefficient_mJ_per_K2_per_mol_of_atoms": 0.54, "density_g_per_cm3": 6.92, "volume_Å3_per_atom": 31.05, "magnetic_order": "none", "formation_energy_with_spin_orbit_eV_per_atom": -1.493, "band_gap_with_spin_orbit_eV": 0.0, "states_at_fermi_level_with_spin_orbit_per_eV_per_atom": 0.23, "dimensions_of_bonding": 3, "is_polar": false, "nearest_neighbours_Å": {"Sb–Sb": 3.11, "La–Te": 3.24}, "neighbours": {"La": "5 Te (4 at 3.24 and 1 at 3.37 Å) and 4 Sb at 3.46 Å", "Sb": "4 Sb at 3.11 Å and 4 La at 3.46 Å", "Te": "5 La (4 at 3.24 and 1 at 3.37 Å) [TeLa₅ square pyramid]"}, "lowest_mixture_of_other_formulas": [{"formula": "La3SbTe3", "space_group": "R3c", "share_of_atoms": 0.778, "formation_energy_eV_per_atom": -1.801, "structure_is_from": "our own calculations"}, {"formula": "Sb", "share_of_atoms": 0.222}], "energy_above_that_mixture_meV_per_atom": -91}, "structure": {"origin_choice": 2, "cell": {"a": 4.397, "c": 9.637}, "sites": [["La", "2c", 0.25, 0.25, 0.2773], ["Sb", "2a", 0.75, 0.25, 0], ["Te", "2c", 0.25, 0.25, 0.6274]], "relaxed_in": "r²SCAN+rVV10", "before_relaxation": {"source": "a calculated one from the Materials Project", "space_group": "P4/nmm", "origin_choice": 2, "cell": {"a": 4.41, "c": 9.74}, "sites": [["La", "2c", 0.25, 0.25, 0.2777], ["Sb", "2a", 0.75, 0.25, 0], ["Te", "2c", 0.25, 0.25, 0.6275]]}}, "notes_on_the_results": {"notes": ["Through its 5 Te, La shares edges with 8 La, and corners with 4 La (La–Te–La 147°). That count leaves out Sb.", "No other structure of this formula was found to lie lower.", "The relaxed crystal is itself among the listed phases, one from the Materials Project, and the Materials Project or the COD lists a sample in its space group.", "No lower state came from starting with parallel spins.", "It has no gap, as the valence and conduction bands overlap, by at least 0.41 eV.", "With spin–orbit coupling it has no gap, as the valence and conduction bands overlap by at least 0.34 eV. Without it there is none, as they overlap by at least 0.41 eV. The two overlaps come from different k-points, so a change in them needn't all be the coupling's."]}, "run_times": {"relaxation_and_ground_state": ["r²SCAN+rVV10 single point, 5 runs (6 atoms): from 5 s (192 k-points, light settings) to 29 s (486 k-points) on 4 vCPUs (Intel Xeon), summing to 60 s.", "r²SCAN+rVV10 relaxation (6 atoms, 196 k-points, 5 steps): 8 s on 4 vCPUs (AMD EPYC 9R45).", "r²SCAN+rVV10 single point with band energies, 4 runs (6 atoms, 256 k-points): from 6 s (bands at 25 k-points) to 20 s (bands at 380 k-points) on 4 vCPUs, summing to 51 s.", "r²SCAN+rVV10 single point with density of states (6 atoms, 147 k-points, 1,176-point k-mesh for the density of states): 6 s on 4 vCPUs (AMD EPYC 9R45).", "r²SCAN+rVV10+SOC single point with density of states (6 atoms, 147 k-points, 1,176-point k-mesh for the density of states): 35 s on 4 vCPUs (AMD EPYC 9R45).", "r²SCAN+rVV10+SOC single point with band energies (6 atoms, 147 k-points, bands at 13 k-points): 17 s on 4 vCPUs (Intel Xeon Platinum 8488C).", "Together these used 12 vCPU-minutes."]}}